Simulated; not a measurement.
{"formula": "YbCl2", "space_group": "Pbca", "property": "elastic stiffness", "method": {"name": "r²SCAN, from the stresses under strains of about 1% with the atoms relaxed, at 0 K", "program": "dft", "known_error": "In our tests of r²SCAN on semiconductors and insulators without moments, the bulk modulus was typically 6% from the measured one (167 crystals), and the shear modulus 4%, mostly too high (57)."}, "notes": ["The constants are the independent ones, in Voigt's notation, with x along a and y in the plane of a and b.", "The first three moduli are a polycrystal's, as Hill's means of Reuss's and Voigt's bounds, and they give the sound speeds and the Debye temperature. The hydrostatic bulk modulus is a single crystal's, in the limit of zero pressure. The minimum conductivity is Cahill's estimate of what vibrations alone would carry in the same solid fully disordered, at high temperature, and isn't the crystal's.", "An elastically stable crystal can still have unstable vibrations.", "The values leave out spin–orbit coupling.", "The remaining notes are on the crystal's structure and ground state.", "r²SCAN binds trivalent Yb too weakly, by about 0.6 eV for each Yb atom beyond its usual error, and divalent YbCl₂ by 0.4, in our tests against measurement.", "r²SCAN puts ytterbium's filled 4f states too high, so the real gap may be much wider than r²SCAN's.", "With spin–orbit coupling a gap in r²SCAN is usually too narrow, so it needn't be nearer the real one than the gap without."], "caution": "The crystal's structure or ground state is in some doubt; see the notes after the results.", "values": {"bulk_modulus_GPa": 37.4, "shear_modulus_GPa": 18.7, "young_modulus_GPa": 48.0, "poisson_ratio": 0.29, "elastically_stable": true, "elastic_constants_GPa": {"C11": 67.2, "C12": 19.5, "C13": 24.7, "C22": 51.6, "C23": 29.6, "C33": 77.6, "C44": 21.7, "C55": 16.9, "C66": 15.6}, "density_g_per_cm3": 5.44, "hydrostatic_bulk_modulus_GPa": 36.7, "bulk_modulus_bounds_GPa": [36.7, 38.2], "shear_modulus_bounds_GPa": [18.3, 19.0], "universal_anisotropy_index": 0.23, "bulk_over_shear_modulus": 2.01, "young_moduli_along_x_y_z_GPa": [56.8, 38.6, 57.6], "linear_compressibilities_along_x_y_z_per_TPa": [9.28, 13.0, 4.97], "longitudinal_sound_speed_km_per_s": 3.39, "transverse_sound_speed_km_per_s": 1.85, "mean_sound_speed_km_per_s": 2.07, "debye_temperature_K": 211, "minimum_lattice_thermal_conductivity_W_per_m_K": 0.46}, "measured": ["Measured: density 5.303 g/cm³ (SrI2 type, 298 K, X-ray diffraction).", "Measured: density 5.27 g/cm³."], "structure": {"cell": {"a": 6.647, "b": 13.002, "c": 6.896}, "sites": [["Yb", "8c", 0.23, 0.1115, 0.0465], ["Cl", "8c", 0.0028, 0.0303, 0.7357], ["Cl", "8c", 0.1479, 0.706, 0.3858]], "relaxed_in": "r²SCAN", "starting_structure": "a calculated one from the Materials Project"}, "ground_state": {"method": "r²SCAN", "program": "dft", "energy_above_hull_meV_per_atom": 0, "magnetic_order": "none"}, "notes_on_the_results": {"notes": ["The remaining notes are on the crystal's structure and ground state.", "The ground state's band edges weren't searched for again with spin–orbit coupling, so its gap with that may be too wide."]}, "run_times": {"this_property": ["r²SCAN relaxation in a fixed cell for the elastic constants, 5 runs (24 atoms, 36 k-points): from 27 s (1 step) to 86 s (3 steps) on 4 vCPUs, summing to 4.5 min.", "r²SCAN relaxation in a fixed cell for the elastic constants, 2 runs (24 atoms, 36 k-points): 26 s (3 steps) and 30 s (4 steps) on 16 vCPUs (AMD EPYC).", "Together these used 33 vCPU-minutes."]}}